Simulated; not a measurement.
{"formula": "AgBrCl2", "space_group": "R-3m", "property": "relaxed structure and formation energy", "method": {"name": "r²SCAN+rVV10", "program": "dft"}, "notes": ["A learned potential took the relaxation's first steps, and DFT finished it. No distortion of lower symmetry was looked for, except any that an order of spins or orbitals brings, so the crystal may be unstable against one.", "The hull is built from a list of measured and predicted phases of these elements, in the same method. Most of those were relaxed by a learned potential and then loosely by DFT, which in a few left the potential's cell as it was.", "In our tests the cohesive energies of 22 transition metals missed by 0.4 eV per atom on average, and a compound carries its elements' errors in proportion.", "The formation energy is relative to fcc Ag, solid Br₂ and Cl₂ molecules.", "Our list of phases has no other structure of this formula, so none was compared."], "caution": "Some of these results are doubtful; see the notes after them.", "structure": {"cell": {"a": 3.995, "c": 23.058}, "sites": [["Ag", "3a", 0, 0, 0], ["Br", "3b", 0, 0, 0.5], ["Cl", "6c", 0, 0, 0.3951]], "relaxed_in": "r²SCAN+rVV10", "before_relaxation": {"source": "a calculated one from the Open Quantum Materials Database", "space_group": "R-3m", "cell": {"a": 4.193, "c": 22.685}, "sites": [["Ag", "3a", 0, 0, 0], ["Br", "3b", 0, 0, 0.5], ["Cl", "6c", 0, 0, 0.393]]}}, "values": {"formation_energy_eV_per_atom": -0.377, "energy_above_hull_meV_per_atom": 60, "cohesive_energy_eV_per_atom": 2.2, "band_gap_eV": 0.74, "gap_is_direct": true, "least_direct_gap_eV": 0.74, "density_g_per_cm3": 4.04, "volume_Å3_per_atom": 26.55, "magnetic_order": "none", "dimensions_of_bonding": 3, "is_polar": false, "nearest_neighbours_Å": {"Br–Cl": 2.42, "Ag–Cl": 2.71}, "neighbours": {"Ag": "6 Cl at 2.71 Å [AgCl₆ octahedron, angles 85 to 95°]", "Br": "2 Cl at 2.42 Å (180° apart)", "Cl": "1 Br at 2.42 Å and 3 Ag at 2.71 Å"}, "shortest_distances_of_other_pairs_Å": {"Ag–Ag": 3.99}, "lowest_mixture_of_other_formulas": [{"formula": "Ag3Cl5", "space_group": "C2/m", "share_of_atoms": 0.667, "formation_energy_eV_per_atom": -0.621, "structure_is_by_analogy": true}, {"formula": "Br2Cl", "space_group": "P-1", "share_of_atoms": 0.25, "formation_energy_eV_per_atom": -0.093, "structure_is_from": "our own calculations"}, {"formula": "Br2", "share_of_atoms": 0.083}], "energy_above_that_mixture_meV_per_atom": 60}, "notes_on_the_results": {"notes": ["Through its 6 Cl, Ag shares edges with 6 Ag. That count leaves out Br.", "No lower state came from starting with parallel or opposed spins.", "The band gap is direct, at the zone-boundary point k = (0, 0, 1.5). Here k is in the reciprocal axes of the conventional cell.", "At its size, the gap in r²SCAN+rVV10 is typically 20 to 40% too narrow, by our tests, and can be under half the real one."], "on_the_method": {"known_error": "On compounds with a large volume per atom in our tests, it missed measured formation enthalpies by 0.06 eV per atom and volumes by 1.7% on average. Its competing phases and elements may have used any of our builds. Put on one zero, their energies agreed within 0.13 meV per atom in nine of ten, but about one magnetic run in fifty ended in another state."}}, "run_times": {"relaxation_and_ground_state": ["The learned potential PET-MAD, first guess at the structure, which DFT may not use (4 atoms): 10 s on 4 vCPUs (AMD EPYC).", "r²SCAN+rVV10 single point, 4 runs: from 6 s (4 atoms, 64 k-points, light settings) to 17 s (4 atoms, 100 k-points, spin-polarised) on 4 vCPUs (Intel Xeon), summing to 38 s.", "r²SCAN+rVV10 relaxation (4 atoms, 100 k-points, 5 steps): 8 s on 4 vCPUs (Intel Xeon).", "r²SCAN+rVV10 single point with band energies, 3 runs (4 atoms, 256 k-points): from 5 s (bands at 12 k-points) to 7 s (bands at 151 k-points) on 4 vCPUs (Intel Xeon), summing to 18 s.", "Together these used 4.9 vCPU-minutes."]}}